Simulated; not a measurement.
{"title": "HCl breaking the Si–Si dimer bond of (*Si)₂(*SiH)SiBr, on Si(100)-(2×1), with one H on each dimer atom", "sort": "cleavage of a dimer bond", "process": "chemical etching, by neutral molecules or atoms in a vacuum, with no ions, light or solvent", "equation": "(*Si)₂(*SiH)SiBr + HCl(g) → (*Si)₂SiBrCl + *SiH₂", "notation": "A star marks an atom that is bound to the rest of the solid, a dot a dangling bond, and (g) one molecule or atom in the gas.", "surface": "Si(100)-(2×1), with one H on each dimer atom. On the reacting Si atom, Br took the place of H.", "molecules": ["HCl, hydrogen chloride"], "series": [{"series": "A molecule breaks one of a surface atom's bonds (the proton's relay: none; the surface: Si(100)-(2×1), with one H on each dimer atom; the site: 1; the bond: to *SiH (a dimer bond); the atom's end groups: Br; the atom's bonds to the solid: 3)", "what_changes": "the etchant", "here": "HCl"}, {"series": "A molecule breaks one of a surface atom's bonds (the etchant: HCl; the proton's relay: none; the surface: Si(100)-(2×1), with one H on each dimer atom; the site: 1; the bond: to *SiH (a dimer bond); the atom's bonds to the solid: 3)", "what_changes": "the atom's end groups", "here": "Br"}, {"series": "A molecule breaks one of a surface atom's bonds (the etchant: HCl; the proton's relay: none; the atom's end groups: Br; the atom's bonds to the solid: 3; the kind of bond: one to the solid)", "what_changes": "the surface and its site", "here": "Si(100)-(2×1), with one H on each dimer atom; site 1; (*Si)₂(*SiH)SiBr; bond to *SiH (a dimer bond)"}], "method": {"slab": "The slab was cut from the bulk crystal, with 7 atomic layers and an H-capped back. The lowest 2 layers and their H are held. For this record DFT relaxed all but the 32 held atoms of the slab's 80 (Si₅₆H₂₃Br), in a periodic cell of 10.87 by 10.87 Å at 90° (1.18 nm²) that is 25 Å high. The cell's sides and the held atoms' places were set beforehand, with our DFT code, another plane-wave PAW code.", "dft": "Plane-wave PAW DFT in VASP 6.6.1, with a cutoff of 500 eV, a 2×2 mesh of k-points shifted from Γ by 0.5 and 0.5 of a step, Gaussian smearing of 0.01 eV and a dipole correction. Each gas is one molecule in a box, at the same cutoff. The PAW datasets are VASP's Br_GW, Cl_h, H_GW and Si, whose projectors are applied in real space on slabs. Structures were converged on r²SCAN+rVV10's own forces, to 0.03 eV/Å unless a doubt says otherwise, by our optimiser, in which a learned potential only chooses the next point. Each energy is then a single point from a fresh start, with its total moment held at a whole number. Where a closed shell on a slab had orbitals that polarise easily, or a narrow gap, a start with opposed moments was tried too, and a triplet if that won, if the gap was narrow or, in r²SCAN+rVV10, if one atom had filled and empty levels close together. A molecule with a small gap was tried at other total moments. Other methods began from r²SCAN+rVV10's moments, and on a slab kept an open shell's total. The lowest state is given, and that search can miss a lower one. The values in HSE06-D3(BJ), rev-vdW-DF2 and RPBE are such single points on r²SCAN+rVV10's structures, and not those methods' own minima or saddles. RPBE has no dispersion term, so can put a state that dispersion binds, as it does a large adsorbed molecule, far too high. Short launches in RPBE start each run, seed its spins, and print the charges of r²SCAN+rVV10's orbitals, which they then hold still. Their energies and forces, of which VASP can warn, aren't used. HSE06's exact exchange is on VASP's coarser grid (PRECFOCK = Fast), which by an estimate puts about 1% of such cases off by 0.02 to 0.05 eV, or over 10% of a small value.", "search": "Paths were searched with the potential PET-MAD (PET-MAD-S 1.6, learned from r²SCAN without spin), with D3(BJ) added. From 1 choice of reacting atoms it relaxed 240 poses with the bonds half made, tried to climb from 10 of them to saddles, and drove the bonds from 78 other starts, and found 0 paths. A path, or another reaction altogether, may exist. Beside those counts, a second search from 27 new starts, with another learned potential, offered DFT no further path.", "zero_point_terms": "They are harmonic, from the vibrations of 10 atoms at and around the reacting bonds, with all the others held. DFT's are from central differences of 0.03 Å, which soften the turning of an X–H, so that a free H₂'s or HF's reads up to about 200i cm⁻¹. "}, "known_errors": ["Where 17 saddles from the same search were set against experiments, mostly for small molecules on silicon and metals, r²SCAN+rVV10's energy from the gas was off by 0.38 eV on average (70% of their mean size), and too low in 16. Against seven measured activation energies of eliminations from silanes, halodisilanes and germanes in the gas, r²SCAN+rVV10 with zero-point terms was off by 0.18 eV on average (8%), and missed our mark on the changes between like reactions (0.28 eV off, or about 100% of their mean size). On those molecules ωB97M-V (7%) and CCSD(T) (5%) met our marks. The highest step of one atom's removal didn't predict the measured activation energies of eight whole etches of Si and SiO₂, and missed our mark. Three of those, all by halogens or their atoms, had a stage for which no path to a stable product was found, and the other five were off by 0.8 eV on average (about 80%). These checks, and any counts of repeated searches, are from calculations in our DFT code, another code. The quickest 26 of 28 steps that were searched afresh in both codes had the same sort of outcome, though in one a search found only a part of the path. Their r²SCAN+rVV10 barriers and other energies differed by a mean 0.018 eV (under 2%), and by at most 0.05 eV but for two reaction energies (0.13 and 0.28 eV), whose searches probably found different products. The other 2 weren't compared.", "In a random 44 steps with a whole barrier, a harder search from another seed moved that by a mean 0.04 eV (3%), and lowered no highest saddle by over 0.05 eV, but in two it found only a barrier 0.3 or 0.5 eV (5 or 48%) higher. Of eight with a partial or stray path, it lowered one by 1.05 eV (75% of those barriers' mean). Of 11 with no barrier, it gave a saddle in one. ", "Energies are electronic ones, extrapolated to no smearing, with no zero-point, thermal or entropy terms and no spin–orbit coupling. They hold for this slab and coverage, and the slab's size wasn't varied for this case."], "doubts": ["This is the flat monohydride, whereas a wafer that was last cleaned in HF is rougher and richer in H."], "reacting_bonds": {"mechanism_searched": "The reacting Si atom gains Cl, and the Si atom from which it parts gains H.", "where_the_product's_search_began": "directly", "bonds_to_form": ["Si49–Cl81", "Si52–H82"], "bonds_to_break": ["Cl81–H82", "Si49–Si52"]}, "outcome": "No path for this step was found, so the barrier is unknown. The search ended thus: “The search with the potential found no path.” The product is the lowest that a separate search with the potential found, relaxed by DFT.", "values": [{"quantity": "barrier", "definition": "No path was found.", "eV": null}, {"quantity": "reaction energy", "definition": "The energy of the surface after the step less that of the reactants apart. It's negative where the step releases energy.", "eV": {"r²SCAN+rVV10": -0.63, "HSE06-D3(BJ)": -0.65, "rev-vdW-DF2": -0.59, "RPBE": 0.18}, "agreement": "The slab's 3 methods with dispersion agree on the sign, and span 0.06 eV, or 10% of r²SCAN+rVV10's value. RPBE, without dispersion, has the opposite sign to r²SCAN+rVV10.", "zero_point_term_to_add_eV": {"r²SCAN+rVV10": 0.08}}], "states": {"about": "All of these are r²SCAN+rVV10's, unless a key names another method. An atom's number is its place in the cell, and a bonded neighbour is any atom within about 1.3 times the sum of the covalent radii, which at a saddle can be a mere contact. Energies count from the surface before the step, with any arriving gas far away. Stiff vibrations are the harmonic ones above 1300 cm⁻¹, of the atoms around the reacting bonds alone. A slab's gap and edges are those of the whole thin slab at its k-points, surface states and underside included, so they aren't the material's own. Those points omit Γ, so they can overstate even the slab's gap, and serve only to compare states. Where a molecule has no bound empty level, its LUMO is a state of its box. The dipole is the whole cell's, and is positive where its positive end is on top. Bader's charges are left out where their basins were doubtful, and on a slab with covalent bonds between like atoms, where their signs can mislead. Hirshfeld's are on another scale, and are usually several times smaller. ", "in_order": [{"state": "the surface before the step", "is": "a minimum", "lengths_Å": {"Si49–Si52": 2.41}, "stiff_vibrations_per_cm": [2165], "bonded_neighbours_Å": {"Si49": "Br80 2.25, Si41 2.35, Si48 2.35, Si52 2.41", "Si52": "H75 1.49, Si44 2.35, Si43 2.35, Si49 2.41"}, "hirshfeld_charges_e": {"Si49": 0.08, "Si52": 0.07}, "gap_eV": {"r²SCAN+rVV10": 1.67, "HSE06-D3(BJ)": 2.1}, "band_edges_from_the_vacuum_eV": {"r²SCAN+rVV10": {"highest_filled": -5.45, "lowest_empty": -3.78}, "HSE06-D3(BJ)": {"highest_filled": -5.72, "lowest_empty": -3.61}}, "dipole_e_Å": -0.09}, {"state": "the arriving gas", "is": "a molecule of HCl", "lengths_Å": {"Cl81–H82": 1.28}, "stiff_vibrations_per_cm": [2979], "bonded_neighbours_Å": {"Cl81": "H82 1.28", "H82": "Cl81 1.28"}, "hirshfeld_charges_e": {"Cl81": -0.11, "H82": 0.11}, "homo_lumo_gap_eV": {"r²SCAN+rVV10": 7.79, "HSE06-D3(BJ)": 8.3}}, {"state": "the surface after the step", "is": "a minimum", "energy_eV": -0.63, "lengths_Å": {"Si49–Cl81": 2.07, "Si52–H82": 1.48, "Cl81–H82": 2.66, "Si49–Si52": 4.32}, "stiff_vibrations_per_cm": [2145, 2213], "bonded_neighbours_Å": {"Si49": "Cl81 2.07, Br80 2.23, Si48 2.34, Si41 2.34", "Si52": "H82 1.48, H75 1.49, Si43 2.35, Si44 2.35", "Cl81": "Si49 2.07", "H82": "Si52 1.48"}, "hirshfeld_charges_e": {"Si49": 0.16, "Si52": 0.11, "Cl81": -0.05, "H82": -0.07}, "gap_eV": {"r²SCAN+rVV10": 1.73, "HSE06-D3(BJ)": 2.16}, "band_edges_from_the_vacuum_eV": {"r²SCAN+rVV10": {"highest_filled": -5.43, "lowest_empty": -3.7}, "HSE06-D3(BJ)": {"highest_filled": -5.69, "lowest_empty": -3.53}}, "dipole_e_Å": -0.08}]}, "structures": {"about": "Positions in Å of the reacting groups and the atoms that hold them, with the vacuum along +z. The minima and saddles are r²SCAN+rVV10's. The slab is periodic in its plane, so two bonded atoms may be printed a cell apart.", "the surface before the step": "Si41 4.16 6.73 13.71; Si43 4.00 1.43 13.72; Si44 6.72 4.15 13.72; Si48 1.42 3.99 13.71; Si49 3.23 4.93 14.89; Si52 4.93 3.22 14.94; H75 5.28 2.87 16.34; Br80 2.63 5.53 16.98", "the surface after the step": "Si41 4.14 6.78 13.72; Si43 4.02 1.37 13.74; Si44 6.77 4.12 13.75; Si48 1.37 4.01 13.72; Si49 2.76 5.39 15.00; Si52 5.81 2.34 14.93; H75 6.85 1.30 14.68; Br80 1.52 6.61 16.40; Cl81 3.88 4.29 16.35; H82 5.75 2.40 16.41"}, "run_times": ["r²SCAN+rVV10 relaxation in VASP, with the learned potential PET-MAD choosing the steps (80 atoms): 707 s on 16 vCPUs (AMD EPYC).", "r²SCAN+rVV10 single point in VASP, after a rough start in RPBE, 3 runs (80 to 82 atoms): 319 to 578 s each on 32 vCPUs (AMD EPYC).", "search for the step's paths with the learned potential PET-MAD and D3(BJ), 2 runs (82 atoms): 4,387 to 7,709 s each on 16 vCPUs (AMD EPYC).", "starts for a second search with the learned potential PET-MAD and D3(BJ), 2 runs (82 atoms): 266 to 278 s each on 8 vCPUs (AMD EPYC).", "searches for saddles and their ends with a learned potential, and not DFT, 2 runs (82 atoms): 108 to 151 s each on one shared H100.", "search for the lowest product with the learned potential PET-MAD and D3(BJ) (82 atoms): 244 s on 16 vCPUs (AMD EPYC).", "r²SCAN+rVV10 relaxation in VASP, with the learned potential PET-MAD choosing the steps, 2 runs (80 to 82 atoms): 256 to 309 s each on 32 vCPUs (AMD EPYC, Intel Xeon).", "r²SCAN+rVV10 relaxation of a molecule in VASP, with the learned potential PET-MAD choosing the steps (2 atoms): 57 s on 8 vCPUs (AMD EPYC).", "r²SCAN+rVV10 single point of a molecule in VASP, after a rough start in RPBE (2 atoms): 91 s on 8 vCPUs (AMD EPYC).", "rev-vdW-DF2 single point of a molecule in VASP, after a rough start in RPBE (2 atoms): 48 s on 8 vCPUs (AMD EPYC).", "RPBE single point of a molecule in VASP, after a rough start in RPBE (2 atoms): 26 s on 8 vCPUs (AMD EPYC).", "HSE06-D3(BJ) single point of a molecule in VASP, after a rough start in RPBE (2 atoms): 37 s on 8 vCPUs (AMD EPYC).", "rev-vdW-DF2 single point in VASP, after a rough start in RPBE, 2 runs (80 to 82 atoms): 228 to 388 s each on 16 vCPUs (AMD EPYC, Intel Xeon).", "RPBE single point in VASP, after a rough start in RPBE, 2 runs (80 to 82 atoms): 169 to 193 s each on 16 vCPUs (AMD EPYC).", "HSE06-D3(BJ) single point in VASP, after a rough start in RPBE, 2 runs (80 to 82 atoms): 500 to 1,421 s each on 32 vCPUs (AMD EPYC).", "r²SCAN+rVV10 force constants by finite differences in VASP, 2 runs (80 to 82 atoms): 3,315 to 5,042 s each on 32 vCPUs (AMD EPYC).", "r²SCAN+rVV10 force constants by finite differences in VASP (2 atoms): 359 s on 8 vCPUs (AMD EPYC)."]}